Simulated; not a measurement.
{"material": "amorphous SiO₂/largely crystalline HfO₂ with an oxide layer of 75% Lu and 25% Dy", "family": "dipole layers between amorphous silica and largely crystalline hafnia", "design": {"dopant": "Dy", "codopant": "Lu", "share": 75}, "added_cations_1e14_per_cm2": {"Dy": 1.81, "Lu": 5.44}, "method": "Learned potentials made this structure. NEP89 quenched the two films, and PET-MAD relaxed them, and then, with every mass set to 25 u, melted the middle of the stack at 5000 K, held it at 3200 K for 4.5 ps, cooled it to 1400 K in 9 ps and then to 100 K, and relaxed it. r²SCAN in our DFT code at 500 eV (PAW, Γ point, dipole correction) then relaxed it for up to 12 steps, towards 0.12 eV/Å. Atoms tagged 0 stayed where the potentials put them, and those tagged 2 moved as one body. The undoped stacks' and crystalline oxides' values were calculated beforehand in our DFT code, with the same PAW files. A threshold shift is the vacuum step of a blank, which is the same stack with a layer of HfO₂, less this stack's. The learned potential is poor for open 4f shells, so it melted Y in place of Dy, and only the DFT relaxation tells the two apart. There Dy is trivalent, with its 4f electrons held in the core, so their levels are left out of the gap.", "check_against_measurements": "This method missed its check: for six elements, differences between mean shifts were 0.32 V off, where 0.25 was allowed and predicting no change gives 0.44. That supports a large change's direction, and not its size. The other quantities are unchecked. Measured with Dy alone, in other stacks: about −0.25 V from a 1 nm cap, of which an unknown share reached the interface (Van Elshocht et al., Journal of Vacuum Science and Technology B 27, 209, 2009). No measured shift was compared for Lu.", "limits": "There is no silicon channel, gate metal or fixed charge, and the layer was put at the interface by hand. The potentials have no explicit long-range electrostatics. PET-MAD's energies favour large dipoles more than r²SCAN's do, so it probably exaggerates differences between layers. The slab's free faces can set its gap. The melt's height is fixed by an assumed volume for each oxide, which the added thickness mostly repeats.", "note": "This is one small glass. Its step scatters from glass to glass by 0.6 to 1.2 V, depending on the layer, so only the mean of many is a prediction. A state's shares are as our DFT code divides it among the atoms, and another division would give other shares.", "caution": "Some of these results are doubtful; see the notes after them.", "zero_of_the_shifts": "The blank only adds HfO₂ to HfO₂, which should shift nothing, yet its vacuum step lies 0.26 ± 0.05 V from that of the stack with no layer, for an unknown cause. So the zero of these shifts is unsure by about that much, and those from the blank were mostly more negative than the measured ones.", "threshold_shift_of_all_cells_V": {"mean": -0.384, "standard_error": 0.072, "cells": 127, "mean_from_the_stack_with_no_layer": -0.117}, "r2SCAN": {"vacuum_step_hafnia_less_silica_eV": -0.885, "slab_gap_eV": 4.163, "highest_filled_state_shares": {"Si": 0.0, "O": 0.96, "Hf": 0.04, "Dy": 0.0, "Lu": 0.0}, "lowest_empty_state_shares": {"Si": 0.02, "O": 0.5, "Hf": 0.38, "Dy": 0.01, "Lu": 0.09}, "threshold_shift_V": -0.488, "largest_force_left_eV_per_angstrom": 0.112, "dopants": {"Dy": {"effective_coordination_number": 5.21, "oxygen_bond_angstrom": 2.266, "share_of_its_oxygens_on_Si": 0.55, "share_of_its_oxygens_on_Hf": 0.55}, "Lu": {"effective_coordination_number": 5.21, "oxygen_bond_angstrom": 2.214, "share_of_its_oxygens_on_Si": 0.46, "share_of_its_oxygens_on_Hf": 0.67}}, "Si_O_Si_bridges": 40, "oxygens_on_one_Si": 16, "O_O_bonds": 0}, "structure_from_the_learned_potentials": {"cell_angstrom": [10.5, 10.5, 29.0], "elements": "Si Si Si O Si O Si O O O O Si Si Si Si O O Si O Si Si O O Si O Si O O Si O O Si O Si O Si Si O Si Si Si O O O O O O O O Si O O O O Si O O O O O O O O O O O O O O O O O O Hf Hf O O O O O O O O O Hf O O O O O O O O Hf O O O Hf O Hf O O Hf O Hf Hf Hf O O O Hf O O Hf Hf O O Hf O O Hf Hf O O O Hf Hf O O Hf Hf O Hf O O O O Hf Hf O O Hf O O O O Dy O Lu Lu O O Dy O O O O O O Lu Lu Lu Lu O", "tags": "10111100011101110101110110100110100001000111000001010100100100000101011121111211211122212221211122121122112222222211222211212111121121211212122111111111111111111111", "positions_angstrom": [[3.482, 6.679, 13.466], [4.583, 10.281, 6.143], [4.53, 5.966, 10.573], [0.949, 1.386, 10.779], [9.156, 8.641, 12.07], [8.279, 4.077, 10.121], [7.96, 3.932, 8.529], [3.571, 0.845, 5.386], [2.392, 4.998, 7.648], [5.796, 4.453, 14.83], [5.714, 6.727, 9.73], [6.91, 3.615, 14.004], [2.43, 1.911, 5.902], [8.57, 6.68, 16.3], [4.861, 2.811, 10.549], [3.127, 0.509, 9.839], [4.439, 0.126, 7.746], [4.233, 4.358, 15.34], [9.932, 1.533, 7.402], [8.544, 3.859, 11.702], [10.417, 0.191, 10.423], [3.363, 5.27, 14.288], [4.771, 2.489, 8.924], [2.543, 1.121, 11.231], [4.986, 4.417, 10.718], [3.667, 1.329, 8.548], [3.164, 6.216, 9.749], [2.744, 3.464, 5.474], [8.448, 7.494, 6.7], [7.625, 9.098, 12.276], [9.428, 7.2, 17.6], [3.612, 7.319, 6.43], [9.923, 4.461, 12.326], [7.721, 10.218, 5.962], [0.664, 5.128, 5.782], [2.115, 6.365, 8.479], [6.062, 6.389, 8.169], [6.054, 1.856, 11.029], [2.249, 4.91, 6.023], [8.604, 1.15, 8.255], [9.87, 1.815, 5.798], [3.446, 2.478, 11.367], [0.414, 9.432, 9.503], [9.309, 7.799, 10.675], [9.361, 3.34, 5.46], [0.924, 1.578, 5.333], [7.606, 2.42, 8.07], [9.434, 7.773, 7.978], [8.337, 8.736, 5.66], [10.235, 7.931, 9.346], [4.711, 6.505, 7.309], [2.463, 0.251, 12.558], [7.852, 10.403, 7.574], [10.024, 10.07, 11.902], [9.651, 4.77, 6.204], [9.295, 4.494, 7.777], [0.759, 6.686, 9.289], [6.132, 10.405, 5.617], [3.072, 6.178, 5.374], [0.619, 3.335, 15.112], [4.128, 8.732, 5.844], [7.008, 7.414, 7.394], [8.808, 6.131, 5.87], [6.715, 4.896, 8.158], [2.352, 7.602, 7.44], [9.868, 7.871, 13.281], [8.712, 0.802, 5.218], [4.401, 6.57, 12.098], [2.51, 1.845, 7.53], [9.051, 0.78, 9.761], [7.333, 4.46, 12.66], [8.58, 2.253, 12.027], [8.59, 1.687, 23.708], [2.714, 6.636, 19.666], [9.031, 0.116, 19.282], [5.796, 3.472, 18.572], [4.271, 8.59, 20.178], [8.559, 3.437, 21.754], [4.652, 10.164, 18.163], [6.178, 1.47, 16.368], [0.905, 8.673, 23.782], [7.837, 7.84, 15.482], [7.056, 10.123, 19.129], [2.131, 4.664, 19.374], [4.714, 5.175, 22.238], [8.593, 8.679, 23.718], [8.557, 10.426, 21.762], [0.795, 7.098, 19.304], [5.834, 3.428, 21.942], [3.344, 1.679, 23.72], [8.562, 6.937, 21.752], [7.114, 6.879, 19.269], [0.589, 6.931, 21.952], [3.757, 3.352, 19.382], [9.937, 1.689, 20.134], [9.862, 4.985, 20.045], [3.345, 8.67, 23.708], [7.303, 6.928, 23.334], [4.751, 1.625, 20.086], [9.97, 5.183, 22.239], [2.136, 2.033, 20.017], [9.577, 8.764, 20.086], [7.298, 3.432, 23.334], [3.31, 6.908, 21.76], [9.152, 6.845, 19.632], [3.154, 0.282, 19.532], [9.97, 8.678, 22.251], [3.304, 10.432, 21.763], [3.305, 3.419, 21.754], [3.343, 5.166, 23.714], [9.97, 1.68, 22.246], [0.903, 1.681, 23.776], [0.9, 5.181, 23.772], [7.301, 10.43, 23.342], [5.833, 8.552, 18.996], [2.845, 7.67, 18.042], [0.582, 3.43, 21.956], [2.054, 10.426, 23.351], [6.154, 8.676, 23.766], [0.583, 10.428, 21.968], [1.889, 1.959, 16.173], [5.895, 5.482, 18.047], [6.149, 5.179, 23.763], [3.015, 0.158, 15.579], [8.59, 5.187, 23.705], [0.588, 3.272, 19.606], [6.115, 1.472, 18.284], [5.859, 9.587, 15.66], [8.131, 1.545, 17.985], [2.053, 6.922, 23.345], [0.753, 8.485, 17.756], [1.524, 8.359, 15.944], [4.713, 1.68, 22.244], [0.497, 2.857, 17.656], [6.151, 1.685, 23.767], [1.588, 10.073, 18.624], [3.307, 2.063, 17.845], [4.721, 8.674, 22.241], [7.039, 0.764, 12.419], [5.829, 10.429, 21.957], [9.587, 9.837, 17.511], [2.054, 3.426, 23.343], [5.835, 6.925, 21.943], [4.541, 5.404, 19.774], [8.293, 3.256, 14.82], [6.178, 2.237, 13.617], [1.486, 9.501, 14.1], [5.385, 7.412, 17.453], [7.884, 10.444, 16.129], [6.265, 8.437, 13.976], [0.574, 0.733, 15.106], [4.306, 4.938, 16.85], [9.944, 2.003, 13.745], [3.544, 2.871, 15.242], [7.689, 5.409, 16.963], [1.968, 7.151, 13.199], [4.248, 7.756, 14.416], [8.282, 0.512, 14.155], [9.695, 5.806, 15.464], [3.84, 8.726, 16.437], [4.843, 0.96, 14.82], [9.476, 3.856, 16.438], [0.215, 5.959, 13.597], [5.5, 10.264, 13.138]]}, "structure_after_r2SCAN": {"cell_angstrom": [10.5, 10.5, 29.0], "elements": "Si Si Si O Si O Si O O O O Si Si Si Si O O Si O Si Si O O Si O Si O O Si O O Si O Si O Si Si O Si Si Si O O O O O O O O Si O O O O Si O O O O O O O O O O O O O O O O O O Hf Hf O O O O O O O O O Hf O O O O O O O O Hf O O O Hf O Hf O O Hf O Hf Hf Hf O O O Hf O O Hf Hf O O Hf O O Hf Hf O O O Hf Hf O O Hf Hf O Hf O O O O Hf Hf O O Hf O O O O Dy O Lu Lu O O Dy O O O O O O Lu Lu Lu Lu O", "tags": "10111100011101110101110110100110100001000111000001010100100100000101011121111211211122212221211122121122112222222211222211212111121121211212122111111111111111111111", "positions_angstrom": [[3.285, 6.843, 13.295], [4.583, 10.281, 6.143], [4.526, 6.019, 10.549], [0.96, 1.329, 10.822], [9.106, 8.574, 12.058], [8.297, 4.185, 10.085], [7.96, 3.932, 8.529], [3.571, 0.845, 5.386], [2.392, 4.998, 7.648], [5.519, 4.602, 14.556], [5.722, 6.764, 9.72], [6.686, 3.723, 13.851], [2.43, 1.911, 5.902], [8.31, 6.835, 16.142], [4.853, 2.864, 10.526], [3.138, 0.514, 9.845], [4.439, 0.126, 7.746], [3.976, 4.514, 15.12], [9.932, 1.533, 7.402], [8.473, 3.955, 11.659], [10.428, 0.143, 10.435], [3.036, 5.424, 14.099], [4.771, 2.489, 8.924], [2.573, 1.135, 11.239], [4.95, 4.469, 10.7], [3.667, 1.329, 8.548], [3.16, 6.252, 9.736], [2.744, 3.464, 5.474], [8.448, 7.494, 6.7], [7.602, 9.131, 12.204], [9.107, 7.475, 17.42], [3.612, 7.319, 6.43], [9.834, 4.491, 12.375], [7.721, 10.218, 5.962], [0.664, 5.128, 5.782], [2.115, 6.365, 8.479], [6.062, 6.389, 8.169], [6.084, 1.936, 10.924], [2.249, 4.91, 6.023], [8.604, 1.15, 8.255], [9.87, 1.815, 5.798], [3.44, 2.517, 11.34], [0.43, 9.396, 9.509], [9.27, 7.766, 10.645], [9.361, 3.34, 5.46], [0.924, 1.578, 5.333], [7.606, 2.42, 8.07], [9.434, 7.773, 7.978], [8.337, 8.736, 5.66], [10.231, 7.906, 9.349], [4.711, 6.505, 7.309], [2.59, 0.332, 12.613], [7.852, 10.403, 7.574], [10.063, 9.977, 11.911], [9.651, 4.77, 6.204], [9.295, 4.494, 7.777], [0.747, 6.656, 9.275], [6.132, 10.405, 5.617], [3.072, 6.178, 5.374], [0.418, 3.659, 15.014], [4.128, 8.732, 5.844], [7.008, 7.414, 7.394], [8.808, 6.131, 5.87], [6.715, 4.896, 8.158], [2.352, 7.602, 7.44], [9.752, 7.785, 13.277], [8.712, 0.802, 5.218], [4.364, 6.672, 12.051], [2.51, 1.845, 7.53], [9.064, 0.745, 9.761], [7.215, 4.555, 12.536], [8.51, 2.342, 11.916], [8.265, 1.906, 23.488], [2.414, 6.844, 19.448], [8.773, 0.348, 19.006], [5.49, 3.679, 18.357], [3.974, 8.809, 19.96], [8.235, 3.657, 21.534], [4.364, 10.36, 17.962], [5.824, 1.634, 16.122], [0.581, 8.892, 23.562], [7.554, 7.939, 15.281], [6.814, 10.316, 18.755], [1.85, 4.872, 19.148], [4.39, 5.394, 22.018], [8.269, 8.898, 23.498], [8.232, 10.646, 21.542], [0.503, 7.312, 19.105], [5.51, 3.648, 21.722], [3.02, 1.899, 23.5], [8.238, 7.156, 21.533], [6.806, 7.087, 19.086], [0.265, 7.151, 21.733], [3.479, 3.561, 19.195], [9.634, 1.908, 19.921], [9.566, 5.197, 19.809], [3.021, 8.89, 23.488], [6.979, 7.148, 23.115], [4.47, 1.825, 19.875], [9.645, 5.402, 22.02], [1.864, 2.235, 19.806], [9.269, 8.995, 19.854], [6.974, 3.652, 23.114], [2.986, 7.128, 21.54], [8.85, 7.064, 19.428], [2.879, 0.465, 19.328], [9.645, 8.897, 22.031], [2.98, 10.651, 21.544], [2.981, 3.639, 21.535], [3.019, 5.385, 23.494], [9.646, 1.9, 22.027], [0.578, 1.9, 23.557], [0.576, 5.4, 23.552], [6.977, 10.65, 23.122], [5.553, 8.764, 18.783], [2.548, 7.874, 17.83], [0.258, 3.65, 21.736], [1.73, 10.646, 23.132], [5.83, 8.895, 23.546], [0.259, 10.647, 21.748], [1.698, 2.153, 16.022], [5.606, 5.691, 17.874], [5.824, 5.399, 23.544], [2.781, 0.328, 15.462], [8.266, 5.406, 23.485], [0.326, 3.471, 19.419], [5.794, 1.686, 18.022], [5.592, 9.741, 15.416], [7.848, 1.818, 17.728], [1.729, 7.142, 23.125], [0.471, 8.686, 17.55], [1.241, 8.526, 15.735], [4.389, 1.899, 22.024], [0.244, 2.986, 17.494], [5.827, 1.905, 23.547], [1.286, 10.258, 18.471], [3.06, 2.264, 17.651], [4.397, 8.894, 22.022], [7.016, 0.813, 12.3], [5.504, 10.649, 21.738], [9.349, 10.092, 17.255], [1.729, 3.646, 23.123], [5.511, 7.144, 21.724], [4.252, 5.615, 19.581], [8.032, 3.4, 14.739], [6.023, 2.323, 13.44], [1.193, 9.641, 13.901], [5.1, 7.61, 17.267], [7.561, 10.638, 15.956], [6.042, 8.51, 13.781], [0.431, 0.971, 14.89], [4.056, 5.128, 16.61], [9.77, 2.286, 13.685], [3.307, 3.026, 15.01], [7.427, 5.58, 16.837], [1.807, 7.331, 12.944], [4.014, 7.884, 14.293], [8.161, 0.667, 14.04], [9.462, 5.935, 15.414], [3.575, 8.924, 16.239], [4.547, 1.041, 14.474], [9.158, 3.993, 16.39], [0.267, 5.896, 13.711], [5.415, 10.335, 12.88]]}, "notes_on_the_results": {"known_limit": "Where our DFT code holds a lanthanide's 4f shell in the core, it uses pslibrary's PAW files with an added f projector. That projector was set by agreement with VASP, so a repeat in VASP isn't wholly independent. "}, "run_times": ["melt and quench of 2 cells with the learned potential PET-MAD, 64 runs (164 atoms): 2,667 to 5,602 s each on 4 vCPUs (AMD EPYC, Intel Xeon).", "r²SCAN relaxation in our DFT code, 127 runs (164 atoms): 112 to 2,844 s each on 16 vCPUs (AMD EPYC, Intel Xeon).", "HSE06 single point in our DFT code, 4 runs (164 atoms): 563 to 2,771 s each on 16 vCPUs (AMD EPYC, Intel Xeon)."]}